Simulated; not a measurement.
{"subject": "Diffusion of Ta along the coincidence interface of Ru(0001) with N-terminated WC-type TaN(0001)", "series": ["Solutes and the host's own atoms diffusing along the coincidence interface of Ru(0001) with N-terminated WC-type TaN(0001), in which the moving element changes", "Diffusion of Ta along interfaces of Ru (hcp), in which the liner or cap changes"], "method": "Plane-wave PAW r²SCAN, at a cutoff of 510 eV, with no spin–orbit coupling, zero-point energy, tunnelling or entropy. The periodic cell has 187 sites and one defect, 10.8 Å from its images. Its size is fixed, as are the atoms at its second interface, 12.3 Å away through the Ru and 10.0 Å on the other side. The perfect crystal's cell has 96 sites, and meshes that are about as dense. A learned potential proposed the defect's forms and the hops between them, some of several atoms at once, from 4.5 Å into the Ru, where heights are negative, to 1.0 Å beyond the interface. The guest wasn't tried on the sites of the TaN or inside that, where it may lie lower. An optimiser of ours then relaxed on r²SCAN's forces the forms that might be lowest, and the forms and saddles of the lowest routes, aiming at 0.03 eV/Å, on 4 k-points and with a Gaussian smearing of 0.25 eV. Those runs had no spin. For some lesser hop it found only a path that stays under the route's top, and no saddle. Hops in which atoms pass from site to site in a ring round the cell were left out. Each relaxed hop was traced from end to end, in steps that move no atom by more than about 1 Å, so a short one may have no points but its ends and its top. No frequencies were calculated. Each energy is a single point on 25 k-points, with a search for lower electronic states, extrapolated from a smearing of 0.15 eV. There the program solves a few k-points and interpolates to the rest, and the search's trials take a coarser mesh. The other methods are such single points on r²SCAN's deciding structures, on 25 k-points, scaled to their own volume of Ru: PBEsol (480 eV, lengths × 0.9954) and RPBE (480 eV, lengths × 1.0116). Lengths, charges and moments are r²SCAN's. A route is a chain of hops that carries Ta on without end, at least partly along the named direction, and its migration barrier is its highest point over that defect's lowest form. A guest and its vacancy or extra atom travel together, within about half the cell's width, so routes on which they part are left out. Each activation energy counts from the lowest state in its own cell, so where the interface binds the mover it can have a higher one than the crystal and still carry more. An activation energy adds the cost of forming that defect from the lowest state of Ta in the same cell, with the host's atoms taken from or given to the perfect crystal.", "known_errors": "In random cases without a gap, a second search, twice as hard and on another potential, changed the easiest direction's value by 0.03 eV on average (2% of the mean value), and by over 0.1 eV in 4 of 32, and the other direction's by 0.02 eV on average (1% of the mean value), and by over 0.1 eV in 3 of 32. In tests, mostly of metals' grain boundaries, a new search in a cell of about twice the area changed the easiest direction's value by 0.15 eV on average (8% of the mean value), and by over 0.1 eV in 7 of 12, and the other direction's by 0.13 eV on average (6% of the mean value), and by over 0.1 eV in 3 of 11. One ordered boundary or interface at 0 K isn't a real one, which is more disordered and has many routes.", "lab_check": "This sort missed its lab check, of activation energies along wires' interfaces. Differences between liners or caps were off by 0.39 eV, or 128% of their measured size. Real liners and caps are often amorphous, and ours are crystals.", "clean_interface": {"method": "r²SCAN", "surface_cells_of_wire_and_partner": [16, 13], "angle_between_their_shortest_lattice_vectors_deg": 13.9, "wire_strain_percent": 0, "partner_principal_strains_percent": [2.2, 2.2], "wire_thickness_A": 12.3, "partner_thickness_A": 10.0, "wire_atoms_in_a_full_layer": 16, "wire_atoms_added_at_the_interface": 0, "wires_outer_layers": [{"atoms": 16, "spacing_from_the_partners_first_layer_A": 1.81}], "pairs_across_the_interface": {"Ru-N": {"shortest_A": 1.97, "within_2.6_A": {"pairs_per_nm2": 18.7, "mean_A": 2.11}}, "Ru-Ta": {"shortest_A": 2.98, "within_3.79_A": {"pairs_per_nm2": 35.5, "mean_A": 3.43}}}, "work_of_separation_J_m2": 3.05, "work_of_parting_one_layer_within_the_wire_J_m2": 5.81, "found_by": "learned potentials' searches over translations and the number of the wire's atoms, with the lowest forms relaxed in r²SCAN. The orientation and termination were chosen, and the interface was kept sharp."}, "in_the_perfect_crystal": [{"defect": "Ta on a site", "searched": {"PET-MAD": {"starts": 5, "forms": 1}, "r²SCAN": {"forms": 1}}, "forms": [{"form": "A", "Ta": {"neighbours_A": {"Ru": [2.68, 2.68, 2.68, 2.68, 2.68, 2.68, 2.74, 2.74, 2.74, 2.74, 2.74, 2.74]}, "next_atom_beyond_those_A": 3.78, "Voronoi_volume_A3": 14.0, "from_the_nearest_Ru_site_A": 0.0, "Bader_charge_e": 1.4}, "over_the_lowest_form_eV": {"r²SCAN": 0.0}}], "lowest_form_over_the_lowest_state_of_Ta_here_eV": {"r²SCAN": 0.0, "PBEsol": 0.0, "RPBE": 0.0}}, {"defect": "Ta in place of Ru, with one Ru vacancy", "searched": {"PET-MAD": {"starts": 40, "forms": 14, "paths": 50}, "r²SCAN": {"forms": 7, "paths": 3, "further_tops_looked_at": 2}}, "forms": [{"form": "A", "Ta": {"neighbours_A": {"Ru": [2.63, 2.63, 2.66, 2.66, 2.73, 2.74, 2.74, 2.75, 2.75, 2.79, 2.79]}, "next_atom_beyond_those_A": 3.68, "Voronoi_volume_A3": 15.4, "from_the_nearest_Ru_site_A": 0.13, "Bader_charge_e": 1.39}, "emptiest_Ru_site_before_it_was_emptied": {"neighbours_A": {"Ru": [2.64, 2.64, 2.64, 2.64, 2.64, 2.64, 2.7, 2.7, 2.7, 2.7, 2.7, 2.7]}, "next_atom_beyond_those_A": 3.78, "Voronoi_volume_A3": 13.5}, "nearest_atom_to_that_site_now_A": 2.51, "Ta_to_that_A": 2.51, "over_the_lowest_form_eV": {"r²SCAN": 0.0}}, {"form": "B", "Ta": {"neighbours_A": {"Ru": [2.67, 2.67, 2.68, 2.69, 2.69, 2.71, 2.71, 2.73, 2.73, 2.74, 2.75, 2.75]}, "next_atom_beyond_those_A": 3.75, "Voronoi_volume_A3": 14.1, "from_the_nearest_Ru_site_A": 0.03, "Bader_charge_e": 1.41}, "emptiest_Ru_site_before_it_was_emptied": {"neighbours_A": {"Ru": [2.64, 2.64, 2.64, 2.64, 2.64, 2.64, 2.7, 2.7, 2.7, 2.7, 2.7, 2.7]}, "next_atom_beyond_those_A": 3.78, "Voronoi_volume_A3": 13.5}, "nearest_atom_to_that_site_now_A": 2.56, "Ta_to_that_A": 5.02, "over_the_lowest_form_eV": {"r²SCAN": 0.03}}, {"form": "C", "Ta": {"neighbours_A": {"Ru": [2.64, 2.64, 2.67, 2.68, 2.68, 2.71, 2.72, 2.72, 2.77, 2.79, 2.86]}, "next_atom_beyond_those_A": 3.66, "Voronoi_volume_A3": 15.4, "from_the_nearest_Ru_site_A": 0.12, "Bader_charge_e": 1.38}, "emptiest_Ru_site_before_it_was_emptied": {"neighbours_A": {"Ru": [2.64, 2.64, 2.64, 2.64, 2.64, 2.64, 2.7, 2.7, 2.7, 2.7, 2.7, 2.7]}, "next_atom_beyond_those_A": 3.78, "Voronoi_volume_A3": 13.5}, "nearest_atom_to_that_site_now_A": 2.59, "Ta_to_that_A": 2.59, "over_the_lowest_form_eV": {"r²SCAN": 0.07}}, {"form": "D", "Ta": {"neighbours_A": {"Ru": [2.67, 2.67, 2.67, 2.67, 2.68, 2.68, 2.73, 2.73, 2.74, 2.74, 2.76, 2.76]}, "next_atom_beyond_those_A": 3.77, "Voronoi_volume_A3": 14.0, "from_the_nearest_Ru_site_A": 0.0, "Bader_charge_e": 1.42}, "emptiest_Ru_site_before_it_was_emptied": {"neighbours_A": {"Ru": [2.64, 2.64, 2.64, 2.64, 2.64, 2.64, 2.7, 2.7, 2.7, 2.7, 2.7, 2.7]}, "next_atom_beyond_those_A": 3.78, "Voronoi_volume_A3": 13.5}, "nearest_atom_to_that_site_now_A": 2.61, "Ta_to_that_A": 5.41, "over_the_lowest_form_eV": {"r²SCAN": 0.09}}, {"form": "E", "Ta": {"neighbours_A": {"Ru": [2.67, 2.67, 2.68, 2.68, 2.68, 2.68, 2.73, 2.73, 2.74, 2.74, 2.75, 2.75]}, "next_atom_beyond_those_A": 3.77, "Voronoi_volume_A3": 14.0, "from_the_nearest_Ru_site_A": 0.0, "Bader_charge_e": 1.4}, "emptiest_Ru_site_before_it_was_emptied": {"neighbours_A": {"Ru": [2.64, 2.64, 2.64, 2.64, 2.64, 2.64, 2.7, 2.7, 2.7, 2.7, 2.7, 2.7]}, "next_atom_beyond_those_A": 3.78, "Voronoi_volume_A3": 13.5}, "nearest_atom_to_that_site_now_A": 2.61, "Ta_to_that_A": 4.68, "over_the_lowest_form_eV": {"r²SCAN": 0.14}}], "lowest_form_over_the_lowest_state_of_Ta_here_eV": {"r²SCAN": 2.72, "PBEsol": 2.93, "RPBE": 2.57}, "main_hops": [{"hop": 1, "between_forms": ["C", "C"], "atoms_that_move_A": [["Ta", 2.47]], "Ta_at_the_top": {"neighbours_A": {"Ru": [2.44, 2.48, 2.48, 2.52, 2.89, 2.89, 2.89, 2.89]}, "next_atom_beyond_those_A": 3.5, "Voronoi_volume_A3": 17.3, "Bader_charge_e": 1.38}, "top_over_its_two_ends_eV": {"r²SCAN": [1.54, 1.54]}, "top_over_the_lowest_form_eV": {"r²SCAN": 1.62}}, {"hop": 2, "between_forms": ["one that isn't listed", "C"], "atoms_that_move_A": [["Ru", 2.66]], "Ru_at_the_top": {"neighbours_A": {"Ru": [2.4, 2.45, 2.45, 2.54, 2.8, 2.8, 2.86, 2.86]}, "next_atom_beyond_those_A": 3.42, "Voronoi_volume_A3": 16.8, "Bader_charge_e": 0.07}, "top_over_the_lowest_form_eV": {"r²SCAN": 2.32}}, {"hop": 3, "between_forms": ["E", "C"], "atoms_that_move_A": [["Ru", 2.64]], "Ru_at_the_top": {"neighbours_A": {"Ru": [2.39, 2.44, 2.44, 2.55, 2.81, 2.81, 2.82, 2.82]}, "next_atom_beyond_those_A": 3.47, "Voronoi_volume_A3": 16.8, "Bader_charge_e": 0.07}, "top_over_its_two_ends_eV": {"r²SCAN": [2.23, 2.3]}, "top_over_the_lowest_form_eV": {"r²SCAN": 2.37}}], "lowest_route_in_any_direction": {"hops_in_a_repeat": 6, "repeat_A": 2.7, "highest_hop": 3, "migration_barrier_eV": {"r²SCAN": 2.37, "PBEsol": 2.44, "RPBE": 2.18}}}, {"defect": "Ta as an interstitial, or on a site beside an interstitial Ru atom", "not_calculated": "The learned potential put this defect's forms, and any routes that it found, over 1 eV above another's."}], "at_the_interface": [{"defect": "Ta on a site", "searched": {"PET-MAD": {"starts": 28, "forms": 12}, "r²SCAN": {"forms": 1}}, "forms": [{"form": "A", "Ta": {"height_A": -0.48, "neighbours_A": {"N": [2.08, 2.23, 2.23]}, "next_atom_beyond_those_A": 2.65, "Voronoi_volume_A3": 12.6, "from_the_nearest_Ru_site_A": 0.53, "Bader_charge_e": 1.81}, "over_the_lowest_form_eV": {"r²SCAN": 0.0}}], "lowest_form_over_the_lowest_state_of_Ta_here_eV": {"r²SCAN": 0.0, "PBEsol": 0.0, "RPBE": 0.0}}, {"defect": "Ta in place of Ru, with one Ru vacancy", "searched": {"PET-MAD": {"starts": 290, "forms": 271, "paths": 221}, "r²SCAN": {"forms": 18, "paths": 11, "further_tops_looked_at": 7}}, "forms": [{"form": "A", "Ta": {"height_A": -0.45, "neighbours_A": {"N": [2.06, 2.11, 2.23]}, "next_atom_beyond_those_A": 2.64, "Voronoi_volume_A3": 13.3, "from_the_nearest_Ru_site_A": 0.58, "Bader_charge_e": 1.86}, "emptiest_Ru_site_before_it_was_emptied": {"height_A": -0.82, "neighbours_A": {"N": [2.22, 2.24]}, "next_atom_beyond_those_A": 2.6, "Voronoi_volume_A3": 12.6}, "nearest_atom_to_that_site_now_A": 2.23, "Ta_to_that_A": 2.43, "over_the_lowest_form_eV": {"r²SCAN": 0.0}}, {"form": "B", "Ta": {"height_A": -0.68, "neighbours_A": {"N": [2.14, 2.31, 2.35], "Ru": [2.63, 2.73, 2.76, 2.76, 2.79, 2.8, 2.8, 2.83, 2.86], "Ta": [2.86]}, "next_atom_beyond_those_A": 3.63, "Voronoi_volume_A3": 12.7, "from_the_nearest_Ru_site_A": 0.28, "Bader_charge_e": 1.73}, "emptiest_Ru_site_before_it_was_emptied": {"height_A": -0.93, "neighbours_A": {"N": [2.17, 2.75, 2.81], "Ru": [2.53, 2.56, 2.6, 2.62, 2.67, 2.7, 2.7, 2.73, 2.75]}, "next_atom_beyond_those_A": 3.38, "Voronoi_volume_A3": 12.7}, "nearest_atom_to_that_site_now_A": 2.22, "Ta_to_that_A": 4.45, "over_the_lowest_form_eV": {"r²SCAN": 0.03}}, {"form": "C", "Ta": {"height_A": -0.68, "neighbours_A": {"N": [2.14, 2.26, 2.39]}, "next_atom_beyond_those_A": 2.64, "Voronoi_volume_A3": 12.6, "from_the_nearest_Ru_site_A": 0.27, "Bader_charge_e": 1.73}, "emptiest_Ru_site_before_it_was_emptied": {"height_A": -0.93, "neighbours_A": {"N": [2.17, 2.75, 2.81], "Ru": [2.53, 2.56, 2.6, 2.62, 2.67, 2.7, 2.7, 2.73, 2.75]}, "next_atom_beyond_those_A": 3.38, "Voronoi_volume_A3": 12.7}, "nearest_atom_to_that_site_now_A": 2.22, "Ta_to_that_A": 4.87, "over_the_lowest_form_eV": {"r²SCAN": 0.05}}, {"form": "D", "Ta": {"height_A": -0.69, "neighbours_A": {"N": [2.14, 2.27, 2.34]}, "next_atom_beyond_those_A": 2.63, "Voronoi_volume_A3": 13.5, "from_the_nearest_Ru_site_A": 0.31, "Bader_charge_e": 1.76}, "emptiest_Ru_site_before_it_was_emptied": {"height_A": -0.82, "neighbours_A": {"N": [2.22, 2.24]}, "next_atom_beyond_those_A": 2.6, "Voronoi_volume_A3": 12.6}, "nearest_atom_to_that_site_now_A": 2.21, "Ta_to_that_A": 2.56, "over_the_lowest_form_eV": {"r²SCAN": 0.56}}, {"form": "E", "Ta": {"height_A": -0.74, "neighbours_A": {"N": [2.03, 2.29]}, "next_atom_beyond_those_A": 2.61, "Voronoi_volume_A3": 13.9, "from_the_nearest_Ru_site_A": 0.47, "Bader_charge_e": 1.71}, "emptiest_Ru_site_before_it_was_emptied": {"height_A": -0.93, "neighbours_A": {"N": [2.17, 2.75, 2.81], "Ru": [2.53, 2.56, 2.6, 2.62, 2.67, 2.7, 2.7, 2.73, 2.75]}, "next_atom_beyond_those_A": 3.38, "Voronoi_volume_A3": 12.7}, "nearest_atom_to_that_site_now_A": 2.25, "Ta_to_that_A": 2.41, "over_the_lowest_form_eV": {"r²SCAN": 0.58}}, {"form": "F", "Ta": {"height_A": -0.68, "neighbours_A": {"N": [2.09, 2.12]}, "next_atom_beyond_those_A": 2.69, "Voronoi_volume_A3": 13.6, "from_the_nearest_Ru_site_A": 0.17, "Bader_charge_e": 1.73}, "emptiest_Ru_site_before_it_was_emptied": {"height_A": -0.87, "neighbours_A": {"N": [2.12, 2.66, 2.72], "Ru": [2.59, 2.61, 2.63, 2.64, 2.68, 2.74, 2.77, 2.77, 2.81], "Ta": [2.98]}, "next_atom_beyond_those_A": 3.66, "Voronoi_volume_A3": 12.8}, "nearest_atom_to_that_site_now_A": 2.14, "Ta_to_that_A": 2.74, "over_the_lowest_form_eV": {"r²SCAN": 0.59}}, {"form": "G", "Ta": {"height_A": -0.88, "neighbours_A": {"N": [1.99]}, "next_atom_beyond_those_A": 2.64, "Voronoi_volume_A3": 14.2, "from_the_nearest_Ru_site_A": 0.11, "Bader_charge_e": 1.61}, "emptiest_Ru_site_before_it_was_emptied": {"height_A": -0.82, "neighbours_A": {"N": [2.22, 2.24]}, "next_atom_beyond_those_A": 2.6, "Voronoi_volume_A3": 12.6}, "nearest_atom_to_that_site_now_A": 2.21, "Ta_to_that_A": 2.71, "over_the_lowest_form_eV": {"r²SCAN": 1.41}}], "lowest_form_over_the_lowest_state_of_Ta_here_eV": {"r²SCAN": 0.72, "PBEsol": 0.92, "RPBE": 0.6}, "main_hops": [{"hop": 1, "between_forms": ["D", "F"], "atoms_that_move_A": [["Ta", 2.48]], "Ta_at_the_top": {"height_A": -0.75, "neighbours_A": {"N": [2.06, 2.3], "Ru": [2.45, 2.5, 2.54]}, "next_atom_beyond_those_A": 2.92, "Voronoi_volume_A3": 15.2, "Bader_charge_e": 1.76}, "top_over_its_two_ends_eV": {"r²SCAN": [1.81, 1.77]}, "top_over_the_lowest_form_eV": {"r²SCAN": 2.36}}, {"hop": 2, "between_forms": ["E", "G"], "atoms_that_move_A": [["Ru", 2.49]], "Ru_at_the_top": {"height_A": -0.95, "neighbours_A": {"N": [1.94]}, "next_atom_beyond_those_A": 2.4, "Voronoi_volume_A3": 15.6, "Bader_charge_e": 0.18, "moment_muB": 0.64}, "top_over_its_two_ends_eV": {"r²SCAN": [2.08, 1.25]}, "top_over_the_lowest_form_eV": {"r²SCAN": 2.67}}], "lowest_route_along_[2-1-10]": {"hops_in_a_repeat": 20, "repeat_A": {"[2-1-10]": 5.41, "[01-10]": 9.37}, "highest_hop": 2, "migration_barrier_eV": {"r²SCAN": 2.67, "PBEsol": 2.86, "RPBE": 2.38}}, "lowest_route_along_[01-10]": {"hops_in_a_repeat": 20, "repeat_A": {"[2-1-10]": 5.41, "[01-10]": 9.37}, "highest_hop": 2, "migration_barrier_eV": {"r²SCAN": 2.67, "PBEsol": 2.86, "RPBE": 2.38}}}, {"defect": "Ta as an interstitial, or on a site beside an interstitial Ru atom", "not_calculated": "The learned potential put this defect's forms, and any routes that it found, over 1 eV above another's."}], "result": {"in the perfect crystal": {"carried_in_r²SCAN_by": "Ta in place of Ru, with one Ru vacancy", "activation_energy_eV": {"r²SCAN": 5.1, "PBEsol": 5.36, "RPBE": 4.75}}, "along [2-1-10]": {"carried_in_r²SCAN_by": "Ta in place of Ru, with one Ru vacancy", "activation_energy_eV": {"r²SCAN": 3.38, "PBEsol": 3.78, "RPBE": 2.97}}, "along [01-10]": {"carried_in_r²SCAN_by": "Ta in place of Ru, with one Ru vacancy", "activation_energy_eV": {"r²SCAN": 3.38, "PBEsol": 3.78, "RPBE": 2.97}}, "segregation_energy_eV_negative_if_bound": {"r²SCAN": -1.78, "PBEsol": -1.84, "RPBE": -1.63}, "easiest_top_over_the_lowest_state_in_the_perfect_crystal_eV": {"r²SCAN": 1.6, "PBEsol": 1.93, "RPBE": 1.34}, "easiest_direction_less_the_perfect_crystal_eV": {"r²SCAN": -1.71, "PBEsol": -1.59, "RPBE": -1.77}, "agreement": "The methods agree on the sign. In r²SCAN, PBEsol and RPBE the activation energy is lower along the interface. They span 0.18 eV, or 10% of the largest.", "with_the_segregation_energy_counted": {"about": "That difference plus the segregation energy is the change in the activation energy of the flux of Ta, while it's dilute and in equilibrium with the perfect crystal. A strongly bound one soon fills its sites, and then gains less.", "easiest_direction_less_the_perfect_crystal_eV": {"r²SCAN": -3.5, "PBEsol": -3.43, "RPBE": -3.4}, "agreement": "The methods agree on the sign. In r²SCAN, PBEsol and RPBE that flux has a lower activation energy along the interface. They span 0.10 eV, or 3% of the largest."}, "log10_rates": {"about": "The common logarithm of (kT/h) exp(−E/kT), per second, with that activation energy as E. The prefactor is assumed, and entropies and correlation are left out, so it may be off by a few powers of ten.", "at_100_C": {"easiest direction": {"r²SCAN": -32.8, "PBEsol": -38.2, "RPBE": -27.2, "spread": 11.0}, "perfect crystal": {"r²SCAN": -56.0, "PBEsol": -59.5, "RPBE": -51.3, "spread": 8.2}}, "at_400_C": {"easiest direction": {"r²SCAN": -12.2, "PBEsol": -15.2, "RPBE": -9.1, "spread": 6.1}, "perfect crystal": {"r²SCAN": -25.0, "PBEsol": -27.0, "RPBE": -22.4, "spread": 4.6}}}}, "structures": {"of": "Ta in place of Ru, with one Ru vacancy, at the interface, relaxed in r²SCAN", "cell_A": [[10.8172, 0.0, 0.0], [-5.4086, 9.368, 0.0], [-5.4086, 3.1227, 22.3276]], "interface_at_z_A": 11.16, "symbols": "Ta Ta Ta Ta Ta Ta Ta Ta Ta Ta Ta Ta Ta N N N N N N N N N N N N N Ru Ru Ru Ru Ru Ru Ru Ru Ru Ru Ru Ru Ru Ru Ru Ru N N N N N N N N N N N N N Ta Ta Ta Ta Ta Ta Ta Ta Ta Ta Ta Ta Ta N N N N N N N N N N N N N Ta Ta Ta Ta Ta Ta Ta Ta Ta Ta Ta Ta Ta N N N N N N N N N N N N N Ru Ru Ru Ru Ru Ru Ru Ru Ru Ru Ru Ru Ru Ru Ru Ru Ru Ru Ru Ru Ru Ru Ru Ru Ru Ru Ru Ru Ru Ru Ru Ru Ru Ru Ru Ru Ru Ru Ru Ru Ru Ru Ru Ru Ru Ru Ru Ru Ru Ru Ru Ru Ru Ru Ru Ru Ru Ru Ru Ru Ru Ru Ru Ru Ru Ru Ru Ru Ru Ru Ru Ru Ru Ru Ru Ru Ru Ru Ta", "lowest_form_A": [[-6.67, 8.16, 19.03], [-4.58, 6.02, 19.01], [-3.72, 8.9, 19.03], [-2.51, 3.83, 19.01], [-1.65, 6.72, 19.01], [-0.82, 9.62, 19.02], [-5.82, 11.03, 19.02], [0.41, 4.53, 19.03], [1.24, 7.45, 19.03], [-8.73, 10.32, 19.03], [-2.92, 11.77, 19.06], [3.3, 5.28, 19.02], [5.38, 3.14, 19.03], [-4.97, 7.68, 20.16], [-2.92, 5.52, 20.11], [-2.04, 8.37, 20.16], [-0.89, 3.34, 20.16], [-0.02, 6.23, 20.16], [0.83, 9.14, 20.27], [-4.19, 10.52, 20.27], [2.05, 4.13, 20.27], [2.89, 6.96, 20.27], [-7.06, 9.83, 20.27], [-1.19, 11.28, 20.27], [-5.82, 4.86, 20.16], [-9.16, 12.03, 20.16], [3.92, 3.11, 22.01], [2.55, 5.54, 21.94], [1.13, 7.89, 22.0], [-0.23, 10.15, 21.94], [-4.21, 3.13, 22.05], [-5.6, 5.44, 22.06], [-6.99, 7.84, 22.0], [-8.3, 10.2, 22.0], [-1.51, 3.24, 22.06], [-2.92, 5.52, 22.1], [-4.34, 7.84, 22.05], [-5.66, 10.25, 21.94], [1.16, 3.28, 22.01], [-0.2, 5.6, 22.05], [-1.64, 7.88, 22.06], [-3.02, 10.18, 22.01], [-4.99, 7.7, 12.1], [-2.94, 5.53, 12.14], [-2.11, 8.46, 12.03], [-0.92, 3.33, 12.14], [-0.04, 6.21, 12.11], [0.81, 9.08, 12.01], [-4.21, 10.53, 12.03], [2.0, 4.1, 12.04], [2.88, 6.96, 11.97], [-7.11, 9.84, 12.01], [4.04, 1.89, 11.96], [4.96, 4.83, 12.09], [6.99, 2.64, 12.09], [-6.69, 8.16, 13.24], [-4.61, 6.01, 13.25], [-3.78, 8.89, 13.3], [-2.56, 3.83, 13.25], [-1.69, 6.75, 13.25], [-0.84, 9.61, 13.23], [-5.86, 11.02, 13.27], [0.37, 4.54, 13.26], [1.22, 7.44, 13.24], [2.04, 10.31, 13.22], [2.44, 2.42, 13.28], [3.28, 5.28, 13.24], [5.32, 3.11, 13.22], [-5.02, 7.68, 14.74], [-2.94, 5.52, 14.74], [-2.09, 8.41, 14.74], [-0.87, 3.34, 14.74], [-0.03, 6.24, 14.73], [0.81, 9.13, 14.72], [-4.19, 10.57, 14.75], [2.04, 4.08, 14.74], [2.89, 6.96, 14.71], [-7.1, 9.84, 14.72], [-1.28, 11.29, 14.73], [4.95, 4.8, 14.73], [-3.79, 2.64, 14.72], [-6.68, 8.16, 16.14], [-4.6, 6.0, 16.13], [-3.76, 8.89, 16.15], [-2.52, 3.84, 16.13], [-1.68, 6.72, 16.13], [-0.85, 9.61, 16.13], [-5.85, 11.04, 16.14], [0.39, 4.56, 16.14], [1.23, 7.44, 16.13], [2.06, 10.32, 16.13], [2.47, 2.4, 16.16], [3.3, 5.28, 16.14], [5.38, 3.12, 16.13], [-5.01, 7.68, 17.54], [-2.93, 5.52, 17.52], [-2.08, 8.42, 17.53], [-0.85, 3.34, 17.54], [-0.01, 6.24, 17.54], [0.82, 9.13, 17.55], [-4.16, 10.56, 17.57], [2.06, 4.07, 17.56], [2.89, 6.96, 17.56], [-7.08, 9.84, 17.56], [-1.26, 11.3, 17.56], [4.96, 4.81, 17.53], [-3.76, 2.64, 17.54], [7.93, 0.83, 1.75], [6.58, 3.17, 1.76], [5.21, 5.52, 1.75], [3.84, 7.86, 1.75], [-0.21, 0.83, 1.79], [-1.55, 3.18, 1.76], [-2.9, 5.52, 1.74], [-4.28, 7.85, 1.76], [2.5, 0.84, 1.8], [1.16, 3.19, 1.8], [-0.2, 5.55, 1.76], [-1.55, 7.87, 1.75], [5.22, 0.84, 1.8], [3.86, 3.17, 1.8], [2.5, 5.53, 1.79], [1.15, 7.88, 1.75], [3.87, 9.42, 3.91], [7.94, 2.39, 3.9], [6.58, 4.74, 3.87], [5.21, 7.08, 3.88], [-4.24, 9.43, 3.91], [-0.17, 2.39, 3.92], [-1.54, 4.74, 3.87], [-2.9, 7.09, 3.88], [-1.54, 9.44, 3.91], [2.52, 2.4, 3.94], [1.17, 4.74, 3.91], [-0.19, 7.1, 3.9], [1.17, 9.44, 3.91], [5.22, 2.4, 3.92], [3.86, 4.74, 3.9], [2.51, 7.09, 3.9], [2.54, 10.2, 6.06], [6.59, 3.18, 6.05], [5.24, 5.52, 6.04], [3.88, 7.87, 6.05], [-5.58, 10.2, 6.06], [-1.52, 3.18, 6.05], [-2.87, 5.52, 6.02], [-4.24, 7.86, 6.05], [-2.88, 10.2, 6.1], [1.18, 3.18, 6.07], [-0.17, 5.53, 6.04], [-1.52, 7.86, 6.04], [-0.16, 10.21, 6.07], [3.88, 3.18, 6.07], [2.53, 5.54, 6.06], [1.19, 7.88, 6.06], [3.91, 9.42, 8.21], [7.96, 2.4, 8.15], [6.6, 4.74, 8.12], [5.24, 7.09, 8.16], [-4.2, 9.43, 8.23], [-0.14, 2.39, 8.18], [-1.5, 4.74, 8.14], [-2.88, 7.07, 8.12], [-1.5, 9.43, 8.17], [2.58, 2.37, 8.23], [1.21, 4.74, 8.19], [-0.14, 7.09, 8.17], [1.17, 9.46, 8.23], [5.25, 2.36, 8.19], [3.9, 4.77, 8.18], [2.54, 7.09, 8.21], [2.64, 10.25, 10.28], [6.68, 3.13, 10.2], [5.28, 5.45, 10.22], [3.92, 7.83, 10.3], [-5.56, 10.27, 10.31], [-1.41, 3.23, 10.21], [-2.88, 5.51, 10.17], [-4.29, 7.79, 10.22], [1.25, 3.25, 10.24], [-0.15, 5.6, 10.22], [-1.58, 7.82, 10.16], [3.99, 3.16, 10.23], [2.57, 5.48, 10.32], [1.09, 7.96, 10.32], [-2.67, 10.17, 10.71]], "top_of_the_easiest_route_A": [[-6.67, 8.16, 19.03], [-4.58, 6.02, 19.01], [-3.72, 8.9, 19.03], [-2.51, 3.83, 19.01], [-1.65, 6.72, 19.01], [-0.82, 9.62, 19.02], [-5.82, 11.03, 19.02], [0.41, 4.53, 19.03], [1.24, 7.45, 19.03], [-8.73, 10.32, 19.03], [-2.92, 11.77, 19.06], [3.3, 5.28, 19.02], [5.38, 3.14, 19.03], [-4.97, 7.68, 20.16], [-2.92, 5.52, 20.11], [-2.04, 8.37, 20.16], [-0.89, 3.34, 20.16], [-0.02, 6.23, 20.16], [0.83, 9.14, 20.27], [-4.19, 10.52, 20.27], [2.05, 4.13, 20.27], [2.89, 6.96, 20.27], [-7.06, 9.83, 20.27], [-1.19, 11.28, 20.27], [-5.82, 4.86, 20.16], [-9.16, 12.03, 20.16], [3.92, 3.11, 22.01], [2.55, 5.54, 21.94], [1.13, 7.89, 22.0], [-0.23, 10.15, 21.94], [-4.21, 3.13, 22.05], [-5.6, 5.44, 22.06], [-6.99, 7.84, 22.0], [-8.3, 10.2, 22.0], [-1.51, 3.24, 22.06], [-2.92, 5.52, 22.1], [-4.34, 7.84, 22.05], [-5.66, 10.25, 21.94], [1.16, 3.28, 22.01], [-0.2, 5.6, 22.05], [-1.64, 7.88, 22.06], [-3.02, 10.18, 22.01], [-4.92, 7.63, 12.11], [-2.9, 5.47, 12.15], [-2.0, 8.33, 12.13], [-0.85, 3.29, 12.13], [0.01, 6.15, 12.13], [0.88, 9.03, 12.04], [-4.13, 10.51, 12.09], [2.08, 4.04, 12.03], [2.95, 6.89, 12.0], [-7.04, 9.8, 11.99], [4.24, 1.87, 12.15], [5.09, 4.67, 12.04], [7.08, 2.52, 12.09], [-6.63, 8.11, 13.24], [-4.57, 5.96, 13.26], [-3.7, 8.84, 13.26], [-2.49, 3.77, 13.27], [-1.64, 6.65, 13.27], [-0.78, 9.55, 13.25], [-5.8, 10.98, 13.27], [0.44, 4.48, 13.26], [1.29, 7.38, 13.24], [2.12, 10.24, 13.27], [2.53, 2.36, 13.25], [3.37, 5.22, 13.21], [5.44, 3.06, 13.31], [-4.98, 7.65, 14.74], [-2.9, 5.48, 14.75], [-2.06, 8.37, 14.75], [-0.82, 3.31, 14.75], [0.02, 6.19, 14.74], [0.86, 9.08, 14.73], [-4.14, 10.53, 14.74], [2.1, 4.03, 14.73], [2.93, 6.92, 14.72], [-7.05, 9.79, 14.72], [-1.23, 11.25, 14.76], [5.0, 4.77, 14.74], [-3.72, 2.59, 14.75], [-6.64, 8.13, 16.14], [-4.57, 5.98, 16.14], [-3.73, 8.86, 16.14], [-2.48, 3.81, 16.14], [-1.65, 6.69, 16.14], [-0.82, 9.58, 16.14], [-5.81, 11.01, 16.14], [0.43, 4.53, 16.14], [1.26, 7.41, 16.14], [2.1, 10.29, 16.15], [2.51, 2.37, 16.15], [3.34, 5.25, 16.13], [5.42, 3.09, 16.16], [-4.99, 7.67, 17.54], [-2.91, 5.5, 17.52], [-2.06, 8.4, 17.54], [-0.82, 3.32, 17.54], [0.01, 6.22, 17.54], [0.84, 9.11, 17.56], [-4.14, 10.55, 17.56], [2.08, 4.06, 17.56], [2.91, 6.94, 17.55], [-7.06, 9.82, 17.56], [-1.25, 11.28, 17.57], [4.98, 4.79, 17.54], [-3.74, 2.62, 17.54], [7.9, 0.85, 1.75], [6.56, 3.19, 1.76], [5.18, 5.54, 1.75], [3.82, 7.87, 1.75], [-0.23, 0.85, 1.78], [-1.57, 3.2, 1.75], [-2.92, 5.54, 1.74], [-4.3, 7.86, 1.76], [2.48, 0.85, 1.79], [1.14, 3.21, 1.8], [-0.22, 5.57, 1.76], [-1.57, 7.89, 1.75], [5.2, 0.85, 1.79], [3.84, 3.19, 1.8], [2.48, 5.55, 1.79], [1.13, 7.9, 1.75], [3.82, 9.46, 3.89], [7.9, 2.43, 3.89], [6.53, 4.78, 3.87], [5.17, 7.12, 3.87], [-4.29, 9.46, 3.89], [-0.22, 2.44, 3.89], [-1.58, 4.78, 3.88], [-2.94, 7.13, 3.86], [-1.59, 9.47, 3.91], [2.47, 2.44, 3.93], [1.12, 4.78, 3.92], [-0.23, 7.14, 3.89], [1.13, 9.47, 3.9], [5.18, 2.44, 3.9], [3.82, 4.77, 3.9], [2.46, 7.12, 3.91], [2.44, 10.27, 6.05], [6.56, 3.27, 6.01], [5.14, 5.59, 6.04], [3.79, 7.94, 6.03], [-5.67, 10.27, 6.04], [-1.59, 3.25, 6.03], [-2.93, 5.6, 6.01], [-4.3, 7.92, 6.03], [-2.96, 10.26, 6.05], [1.12, 3.25, 6.06], [-0.24, 5.6, 6.05], [-1.6, 7.94, 6.04], [-0.23, 10.25, 6.03], [3.8, 3.26, 6.05], [2.46, 5.58, 6.08], [1.1, 7.94, 6.06], [3.76, 9.52, 8.18], [7.86, 2.49, 8.2], [6.51, 4.85, 8.12], [5.13, 7.17, 8.12], [-4.36, 9.48, 8.15], [-0.24, 2.48, 8.15], [-1.6, 4.82, 8.13], [-2.95, 7.17, 8.12], [-1.6, 9.57, 8.18], [2.46, 2.46, 8.21], [1.11, 4.83, 8.18], [-0.25, 7.19, 8.16], [1.07, 9.55, 8.22], [5.19, 2.46, 8.04], [3.79, 4.77, 8.25], [2.45, 7.17, 8.19], [2.46, 10.34, 10.34], [5.15, 5.61, 10.24], [3.77, 7.94, 10.26], [-5.78, 10.28, 10.24], [-1.44, 3.33, 10.22], [-2.92, 5.61, 10.17], [-4.4, 7.86, 10.18], [-3.29, 10.19, 10.31], [1.25, 3.4, 10.28], [-0.25, 5.7, 10.21], [-1.69, 8.06, 10.2], [-1.21, 11.38, 10.21], [2.43, 5.7, 10.31], [1.04, 8.0, 10.29], [6.43, 3.33, 10.37]]}, "run_times": ["search for forms and paths on the learned potential PET-MAD, 15 runs (95 to 187 atoms): 2 to 4,770 s each on 8 vCPUs (AMD EPYC, Intel Xeon).", "search for forms and paths on the learned potential PET-MAD, 2 runs (186 to 188 atoms): 5,447 to 8,640 s each on 16 vCPUs (AMD EPYC, Intel Xeon).", "force constants on the learned potential PET-MAD, from which DFT's optimiser starts, 12 runs (186 to 187 atoms): 88 to 332 s each on 8 vCPUs (AMD EPYC, Intel Xeon).", "r²SCAN relaxations of forms, paths and saddles in the DFT code, 13 runs (186 to 187 atoms): 22 to 279 s each on one H100.", "r²SCAN single point, with a search for lower electronic states, in the DFT code, 10 runs (186 to 187 atoms): 80 to 110 s each on one H100.", "PBEsol stresses of the perfect crystal, for its lattice, in the DFT code (2 atoms): 13 s on 16 vCPUs (AMD EPYC).", "PBEsol single point, with a search for lower electronic states, in the DFT code, 4 runs (186 to 187 atoms): 42 to 48 s each on one H100.", "RPBE stresses of the perfect crystal, for its lattice, in the DFT code (2 atoms): 13 s on 16 vCPUs (AMD EPYC).", "RPBE single point, with a search for lower electronic states, in the DFT code, 4 runs (186 to 187 atoms): 48 to 60 s each on one H100.", "r²SCAN single point, with a search for lower electronic states, in the DFT code (187 atoms): 135 s on one H200.", "PBEsol single point, with a search for lower electronic states, in the DFT code (187 atoms): 78 s on one H200.", "RPBE single point, with a search for lower electronic states, in the DFT code (187 atoms): 97 s on one H200.", "r²SCAN relaxations of forms, paths and saddles in the DFT code, 10 runs (95 to 96 atoms): 259 to 1,581 s each on 8 vCPUs (AMD EPYC, Intel Xeon).", "r²SCAN single point, with a search for lower electronic states, in the DFT code, 10 runs (95 to 96 atoms): 584 to 1,630 s each on 8 vCPUs (AMD EPYC, AMD EPYC 9755, Intel Xeon).", "PBEsol single point, with a search for lower electronic states, in the DFT code, 6 runs (95 to 96 atoms): 355 to 808 s each on 8 vCPUs (AMD EPYC, AMD EPYC 9755).", "RPBE single point, with a search for lower electronic states, in the DFT code, 6 runs (95 to 96 atoms): 338 to 852 s each on 8 vCPUs (AMD EPYC, AMD EPYC 9755)."]}